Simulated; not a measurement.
{"step": "AlH(N(CH3)3)* → Al(N(CH3)3)* + H*", "face": "Ru(0001)", "about": "Part of a network of reactions for the thermal atomic layer deposition of Ru on itself. The slab was cut from the crystal at rev-vdW-DF2's lattice (a = 2.711, c = 4.276 Å), and is 6.4 Å thick, with its lowest 50% of atoms held. In rev-vdW-DF2's tests of this slab with Cl, CO and an adatom, a finer k-mesh than the energies' moved an energy of adsorption by up to 0.01 eV (0.5%), a wider cell (where the site was the same) by 0.01 eV (0.6%), and more held layers by 0.07 eV (3.3%), where the percentages are of those energies' mean size.", "method": "Plane-wave PAW DFT in our DFT code. rev-vdW-DF2 made the structures and vibrations, from starts that learned potentials proposed, and r²SCAN+rVV10, optB88-vdW and RPBE are single points on those structures. optB88-vdW is close kin to rev-vdW-DF2, so their agreement shows little, and RPBE has no dispersion, so it binds large fragments too weakly. A star marks what is adsorbed. Each fragment is alone in its cell on a clean face, where a film that grows is crowded and rough. Energies are electronic, with no zero-point energy unless they say so. The slab is Ru64, with its lowest 32 atoms held, in a cell of 1.02 nm² by 25 Å, with a dipole correction. Its k-mesh is 2×2 shifted for structures and 3×3 shifted for energies, which are extrapolated from a Gaussian smearing of 0.2 eV. Each energy had a search for lower electronic states. rev-vdW-DF2's also tested for a magnet, and the other methods have spin only where it found one. Wavenumbers are with the slab held still, so by the reduced mass the stretch of a bond to one of its atoms is too low, by up to about half where that atom is much the lighter. Reactants and products are each at their lowest found, and apart, from runs that aren't among those timed here. Atoms count as bonded within 1.22 times the sum of their covalent radii plus 0.1 Å, and hollows of different stacking aren't told apart.", "search": "The learned potential PET-MAD began 18 scans and 40 guesses with the bonds half made, and refined the lowest, which it also tried at 24 other places. Another learned potential climbed from 32 copies of the lowest tops. DFT tried 3 of the lowest paths, and a lower one may exist. Moves between sites and conformers are taken to be faster than the step. One calculator jumped between all these structures, which is the likely cause of any warning on its trajectory's energy.", "known_errors": ["Against 15 barriers of small molecules on Ru, Rh, Ir and NiAl, derived from measurements (three are those of functionals that match molecular beams, one of them RPBE), the mean absolute error was 0.41 eV (46% of the mean size) in rev-vdW-DF2, 0.50 (55%) in r²SCAN+rVV10, 0.35 (39%) in optB88-vdW and 0.16 (18%) in RPBE. On average rev-vdW-DF2 put the 7 from the gas 0.56 eV (77%) too low, the 5 splittings on the surface 0.29 eV (31%) too low and the 3 recombinations 0.28 eV (22%) too high. In rev-vdW-DF2, 29 differences between them of over 0.2 eV (0.87 on average) were 58% off, and 86% had the right sign. So rev-vdW-DF2 missed our pass mark (0.2 eV and 25%, with differences under 50% off and 85% right in sign). RPBE met it. Trends between faces are barely tested. No measured case had a halogen, a precursor or a large ligand, or was on Mo or a silicide.", "In all 26 whole reactions that were checked against tabulated enthalpies (of metal halides, carbonyls and RuO₄), all four methods put the way from the gaseous precursor to the film too far uphill, by a mean 1.6 to 1.9 eV a molecule (47% to 57% of the mean size). Their spread doesn't show this error, and how it's shared among the steps is unknown.", "A random 162 steps were searched again on PET-MAD alone, about three times as hard and from another seed. In rev-vdW-DF2 its top was over 0.1 eV lower (about 14% of a typical barrier) in 24, and that much higher in 11. Only 10 of the lower ones were converged saddles that lead to the products, and those were at most 0.5 eV lower.", "As a test of the program alone, VASP made r²SCAN+rVV10 single points on the same structures for 1099 steps of smaller fragments without spin. Its barriers differed from our DFT code's by a mean 0.004 eV (0.6% of their mean size), and by at most 0.03."], "outcome": "The top is a saddle that was converged on DFT's forces, with a negative curvature along its mode. DFT relaxations from its two sides gave the structures before and after it. Those could stop at 0.05 eV/Å, so either may be a shelf and no true minimum.", "top_above_the_reactants_eV": {"rev-vdW-DF2": 0.08, "r²SCAN+rVV10": 0.09, "optB88-vdW": 0.1, "RPBE": 0.09, "range": "0.02 eV, of values near zero (0.02 eV without RPBE)"}, "reaction_energy_eV": {"rev-vdW-DF2": -0.06, "r²SCAN+rVV10": -0.04, "optB88-vdW": -0.02, "RPBE": -0.05, "range": "0.04 eV, of values near zero (0.04 eV without RPBE)", "signs": "too near zero to tell"}, "rates": {"about": "By transition-state theory, at kT/h over the highest in free energy of the top and the two sides, with no tunnelling, diffusion or count of equivalent paths. Where two fragments meet, a constant is per site, and is to be multiplied by both coverages. The adsorbate's atoms vibrate harmonically on a rigid slab, with imaginary modes and those under 50 cm⁻¹ raised to that, which understates the entropy of what is loosely bound.", "°C": [200, 300, 400], "forward": {"rev-vdW-DF2_zero_point_change_to_the_top_eV": -0.06, "rev-vdW-DF2_prefactor_over_the_top_at_300_°C_per_s": "1.8e+13", "log10_rate_constant_per_s": {"rev-vdW-DF2": [13.0, 13.1, 13.1], "r²SCAN+rVV10": [12.8, 13.0, 13.1], "optB88-vdW": [12.8, 12.9, 13.0], "RPBE": [12.8, 13.0, 13.1], "range": [0.2, 0.2, 0.1], "range_without_RPBE": [0.2, 0.2, 0.1]}}, "backward": {"rev-vdW-DF2_zero_point_change_to_the_top_eV": -0.04, "rev-vdW-DF2_prefactor_over_the_top_at_300_°C_per_s": "1.6e+13", "log10_rate_constant_per_s": {"rev-vdW-DF2": [12.2, 12.4, 12.6], "r²SCAN+rVV10": [12.2, 12.4, 12.6], "optB88-vdW": [12.3, 12.6, 12.7], "RPBE": [12.0, 12.3, 12.5], "range": [0.3, 0.3, 0.2], "range_without_RPBE": [0.1, 0.2, 0.1]}}}, "in_rev-vdW-DF2": {"apart": {"AlH(N(CH3)3)*": "Al to 3 Ru; H to 1 Ru", "Al(N(CH3)3)*": "Al to 3 Ru", "H*": "H to 3 Ru"}, "along_the_path": {"before": {"eV_against_the_top_on_the_structures_mesh": -0.08, "parting_Al1–H15_Å": 1.9, "bonded": "Al to 3 Ru; H to 1 Ru"}, "top": {"eV_against_the_top_on_the_structures_mesh": 0.0, "parting_Al1–H15_Å": 2.52, "bonded": "Al to 3 Ru; H to 1 Ru"}, "after": {"eV_against_the_top_on_the_structures_mesh": -0.11, "parting_Al1–H15_Å": 3.23, "bonded": "Al to 3 Ru; H to 3 Ru"}}, "at_the_top": {"bonds_to_the_slab_Å": {"Al1–Ru(s)": [2.42, 2.45, 2.45], "H15–Ru(s)": [1.68]}, "own_bonds_Å": {"Al1–N6": 2.02, "C2–N6": 1.49, "N6–C7": 1.49, "N6–C11": 1.49}, "bader_charge_e": 1.39, "bader_charges_e": {"Al1": 1.66, "C2": 0.28, "N6": -1.17, "C7": 0.27, "C11": 0.27}, "work_function_eV": {"clean": 5.3, "with_it": 3.05}, "d_band_centre_of_the_bonded_atoms_when_clean_eV": -1.46, "largest_move_of_a_slab_atom_Å": 0.12, "wavenumbers_cm-1": "434i 40 46 53 135 141 147 200 230 233 246 276 280 403 405 408 536 791 977 979 1037 1081 1082 1221 1226 1228 1393 1394 1424 1432 1432 1434 1452 1453 1462 1706 2926 2928 2933 3012 3013 3013 3037 3040 3041", "structure_Å": "Al1 0.00 0.00 1.82; C2 0.00 -1.14 4.44; H3 0.01 -1.05 5.54; H4 -0.91 -1.68 4.11; H5 0.88 -1.70 4.10; N6 0.01 0.22 3.83; C7 -1.21 0.98 4.23; H8 -2.10 0.44 3.89; H9 -1.23 1.09 5.33; H10 -1.19 1.97 3.75; C11 1.24 0.95 4.22; H12 1.24 1.94 3.74; H13 2.12 0.40 3.88; H14 1.27 1.07 5.32; H15 -0.05 2.50 1.50; Ru(s) -1.44 -0.84 0.02; Ru(s) 1.43 -0.84 0.02; Ru(s) 0.00 1.66 0.05"}}, "run_times": ["a search for a fragment's poses with the learned potential PET-MAD (79 atoms): 349 s on 16 vCPUs (AMD EPYC).", "a search for a step's saddles with the learned potential PET-MAD (79 atoms): 424 s on 16 vCPUs (Intel Xeon).", "rev-vdW-DF2 search for a saddle and its ends in our DFT code, with the learned potential PET-MAD choosing the steps (79 atoms): 2,462 s on 16 vCPUs (AMD EPYC).", "rev-vdW-DF2 relaxation of a slab in our DFT code (64 atoms): 29 s on 16 vCPUs (AMD EPYC).", "rev-vdW-DF2 single point on a slab in our DFT code, with a search for lower electronic states, 3 runs (64 to 79 atoms): 18 to 711 s each on 16 vCPUs (AMD EPYC, Intel Xeon).", "r²SCAN+rVV10 single point on a slab in our DFT code, with a search for lower electronic states, 2 runs (64 to 79 atoms): 115 to 229 s each on 16 vCPUs (AMD EPYC, Intel Xeon).", "optB88-vdW single point on a slab in our DFT code, with a search for lower electronic states, 2 runs (64 to 79 atoms): 35 to 169 s each on 16 vCPUs (AMD EPYC, Intel Xeon).", "RPBE single point on a slab in our DFT code, with a search for lower electronic states, 2 runs (64 to 79 atoms): 31 to 114 s each on 16 vCPUs (AMD EPYC, Intel Xeon).", "searches for saddles and their ends with a learned potential, and not DFT (79 atoms): 13 s on one shared H100.", "rev-vdW-DF2 force constants of an adsorbate by finite differences in our DFT code, 3 runs (79 atoms): 542 to 1,524 s each on 16 vCPUs (AMD EPYC, Intel Xeon)."]}